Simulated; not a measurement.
{"formula": "Li3SmBi2", "space_group": "P-3m1", "property": "plasma frequency and Fermi velocity", "method": {"name": "r²SCAN", "program": "Our DFT code and BoltzTraP2 26.3.1", "known_error": "In our tests on 28 metals, its plasma frequencies missed the measured ones by 13% in the median and were mostly too high, most of all in the magnets Fe and FeSn, at 1.7 and 2.6 times the measured."}, "notes": ["BoltzTraP2 interpolated the bands from 506 irreducible k-points. The sums over the Fermi surface are at 300 K, without spin–orbit coupling. The plasma frequency is Drude's, unscreened. All electrons are taken to have one mean free path λ, which isn't calculated. Correlations that make electrons heavier are left out.", "The remaining notes are on the crystal's structure and ground state.", "Sm is calculated as trivalent, with its 4f electrons held in the core, so their moment and levels are left out. Its PAW file is pslibrary's, regenerated with an added f projector that was set by agreement with VASP.", "The ground state's values with spin–orbit coupling are our DFT code's without it, plus the changes that VASP finds in r²SCAN, since our DFT code can't add it with our PAW files that hold 4f electrons in the core."], "caution": "Some of these results are doubtful; see the notes after them.", "values": {"plasma_frequency_eV": 0.52, "rms_fermi_velocity_1e5_m_per_s": 3.08, "resistivity_times_mean_free_path_1e-16_ohm_m2": 604, "lowest_plasma_frequency_eV": 0.42, "highest_plasma_frequency_eV": 0.69, "resistivity_times_mean_free_path_along_best_axis_1e-16_ohm_m2": 414, "resistivity_times_mean_free_path_along_worst_axis_1e-16_ohm_m2": 783}, "structure": {"cell": {"a": 4.663, "c": 7.409}, "sites": [["Li", "1a", 0, 0, 0], ["Li", "2d", "1/3", "2/3", 0.1469], ["Sm", "1b", 0, 0, 0.5], ["Bi", "2d", "1/3", "2/3", 0.7508]], "relaxed_in": "r²SCAN", "starting_structure": "a measured one from the Crystallography Open Database"}, "ground_state": {"method": "r²SCAN", "program": "our DFT code", "energy_above_hull_meV_per_atom": 0, "magnetic_order_without_4f_moments": "none"}, "notes_on_the_results": {"notes": ["The plasma frequency is 0.42 eV in the ab plane and 0.69 along c, with a root mean square of 0.52.", "The resistivity times λ is 783 × 10⁻¹⁶ Ω m² in the ab plane and 414 along c, with a harmonic mean of 604.", "In this method it has few carriers, whose number rests on a slight overlap of the bands, so these figures are only rough.", "The remaining notes are on the crystal's structure and ground state.", "The ground state's bands, in r²SCAN, touch or overlap only slightly, and that functional can close a real gap."]}, "run_times": {"this_property": ["Our DFT code, r²SCAN single point with band energies, 2 runs (6 atoms, 450 k-points): 10 s (bands at 80 k-points) and 15 s (bands at 173 k-points) on 4 vCPUs (AMD EPYC).", "Our DFT code, r²SCAN single point with band energies, 3 runs (6 atoms, 450 k-points): from 6 s (bands at 320 k-points) to 11 s (bands at 506 k-points) on 16 vCPUs (AMD EPYC), summing to 25 s.", "BoltzTraP2, band interpolation and Boltzmann transport, 3 runs (6 atoms, 4 bands): from 4 s (80 irreducible k-points) to 5 s (506 irreducible k-points) on 4 vCPUs (AMD EPYC), summing to 13 s.", "Together these used 9.2 vCPU-minutes."]}}